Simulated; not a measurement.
{"formula": "HfTa2Ru3", "space_group": "P4/mmm", "property": "electric field gradients and quadrupole couplings", "method": {"name": "r²SCAN", "program": "dft", "known_error": "In our tests on 74 crystals, none a known magnet or with a U, 83 quadrupole couplings lay typically 10% from the measured ones, but small ones can be far off, and in four salts with nearly degenerate d orbitals Fe's Mössbauer splittings were mostly 1.6 to 3 times too large."}, "notes": ["The gradients are for atoms at rest. Vzz is the tensor's principal value of largest size. A coupling is the size of eQVzz/h, for the isotope's tabulated quadrupole moment Q (Stone, IAEA, INDC(NDS)-0833, 2021). A site's number counts its element's sites in the structure's order.", "Spin–orbit coupling is left out, which can move the gradients at and beside Hf and Ta. In our tests it moved some heavy elements' by next to nothing, and Bi's in Bi₂Se₃ by over half.", "The gradients are those of the magnetic state, whose order, uneven filling of the orbitals or slight distortion can give a site a gradient or an asymmetry that the structure's symmetry forbids. Where it makes a site's atoms differ, the largest is given. An NQR line leaves out the hyperfine field of that order, which would split it.", "The remaining notes are on the crystal's structure and ground state.", "The magnetic orders were compared without spin–orbit coupling, which is strong on Ru, and can change which is lowest.", "r²SCAN can give a metal moments that are too large, or that the real one lacks, and can choose the wrong order."], "caution": "Some of these results are doubtful; see the notes after them.", "values": {"sites": {"Hf": {"Vzz_1e21_V_per_m2": -0.12, "asymmetry": 0.0, "Vzz_axis": "along c", "isotope": "177Hf", "quadrupole_coupling_size_MHz": 9.93, "highest_NQR_line_MHz": 2.13}, "Ta": {"Vzz_1e21_V_per_m2": -0.46, "asymmetry": 0.0, "isotope": "181Ta", "quadrupole_coupling_size_MHz": 35.5, "highest_NQR_line_MHz": 7.61}, "Ru1": {"Vzz_1e21_V_per_m2": -1.22, "asymmetry": 0.0, "isotope": "101Ru", "quadrupole_coupling_size_MHz": 13.6, "highest_NQR_line_MHz": 4.09}, "Ru2": {"Vzz_1e21_V_per_m2": 0.98, "asymmetry": 0.0, "isotope": "101Ru", "quadrupole_coupling_size_MHz": 10.9, "highest_NQR_line_MHz": 3.27}}}, "structure": {"cell": {"a": 3.172, "c": 9.608}, "sites": [["Hf", "1a", 0, 0, 0], ["Ta", "2g", 0, 0, 0.3362], ["Ru", "1d", 0.5, 0.5, 0.5], ["Ru", "2h", 0.5, 0.5, 0.1733]], "relaxed_in": "r²SCAN", "starting_structure": "a calculated one from the Alexandria database"}, "ground_state": {"method": "r²SCAN", "program": "dft", "energy_above_hull_meV_per_atom": 67, "magnetic_order": "ferromagnetic", "kind_of_order_is_decided_in_this_method": false}, "notes_on_the_results": {"notes": ["At Hf, a coarser mesh of k-points changes the gradient by 24%.", "At Ta, Ru1 and Ru2, a coarser mesh of k-points may change the gradient by up to a quarter, or by 0.04 × 10²¹ V/m² where it is small.", "The remaining notes are on the crystal's structure and ground state.", "The magnetic order is undecided, since the lowest states are too close to rank with confidence."]}, "run_times": {"this_property": ["r²SCAN single point with electric field gradients, 2 runs (6 atoms, spin-polarised): 18 s (1,960 k-points) and 65 s (3,888 k-points) on 16 vCPUs."]}}